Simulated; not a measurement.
{"formula": "Mn3N2", "space_group": "I4/mmm", "property": "phonon spectrum", "method": {"name": "harmonic phonons by finite displacements in r²SCAN", "program": "The DFT code for the forces and phonopy 4.13 for the interpolation, with our own scripts for the force constants and sums", "known_error": "In our tests on crystals that r²SCAN makes magnetic metals, the highest optical frequency at Γ, without any longitudinal shift, was typically 4% from the measured one and at worst 19% (12 crystals), but it gave a stable ferromagnet (hcp Co) a large imaginary mode in two programs."}, "notes": ["The force constants are from frozen waves at 13 distinct wavevectors, on a superlattice that is at least 11 Å across.", "The electrons are smeared by 0.15 eV, which weakens any anomaly that comes from the Fermi surface.", "The sums over the modes are given whether or not the crystal survives to each temperature, and leave out anharmonicity, thermal expansion, the electrons' part and the spins' part.", "The k-points can move a metal's low modes far: in our tests a denser mesh raised one by half in one metal, and made a large imaginary one real in another.", "An instability that the Fermi surface causes between the calculated wavevectors could be missed, as could a weak one to a uniform strain.", "The Debye temperature is that of a Debye spectrum with the same mean frequency, and can lie far from the usual one, which rests on the sound waves.", "The dispersion's lines are in the reciprocal axes of the conventional cell, and run from Γ up to the wave that doubles the primitive cell. A point with * is interpolated, which is least sure for the lowest branches, and can make a real mode imaginary.", "Wavevectors q are in the reciprocal axes of the conventional cell.", "The remaining notes are on the crystal's structure and ground state.", "r²SCAN can give a metal moments that are too large, or that the real one lacks, and can choose the wrong order.", "r²SCAN's large moments on Mn made several metals' volumes over 5% too large in our tests."], "structure": {"cell": {"a": 2.962, "c": 12.055}, "sites": [["Mn", "2a", 0, 0, 0], ["Mn", "4e", 0, 0, 0.3335], ["N", "4e", 0, 0, 0.1603]], "relaxed_in": "r²SCAN", "starting_structure": "a calculated one from the Materials Project"}, "values": {"has_imaginary_modes": false, "highest_frequency_cm-1": 640, "optical_frequencies_at_gamma_cm-1": [143, 143, 172, 172, 205, 287, 442, 442, 454, 454, 607, 640], "frequencies_at_zone_boundary_cm-1": {"q = (0, 0, 1)": [76, 76, 108, 108, 166, 184, 184, 202, 233, 427, 427, 462, 462, 600, 634], "q = (1/2, 0, 1/2)": [126, 146, 186, 192, 195, 196, 233, 306, 326, 336, 337, 341, 355, 598, 602], "q = (1/2, 1/2, 0)": [165, 176, 178, 183, 235, 235, 270, 275, 278, 473, 480, 501, 504, 599, 604]}, "dispersion_cm-1": {"(ζ, 0, 0)": {"ζ = 0": [0, 0, 0, 143, 143, 172, 172, 205, 287, 442, 442, 454, 454, 607, 640], "ζ = 1/4*": [94, 98, 121, 157, 185, 190, 232, 233, 291, 397, 398, 441, 442, 600, 624], "ζ = 1/2": [126, 151, 171, 195, 197, 203, 227, 316, 323, 332, 337, 340, 356, 599, 602], "ζ = 3/4*": [115, 116, 133, 178, 180, 196, 213, 255, 259, 382, 410, 430, 447, 595, 622], "ζ = 1": [76, 76, 108, 108, 166, 184, 184, 202, 233, 427, 427, 462, 462, 600, 634]}, "(ζ, ζ, 0)": {"ζ = 0": [0, 0, 0, 143, 143, 172, 172, 205, 287, 442, 442, 454, 454, 607, 640], "ζ = 1/8*": [68, 77, 103, 151, 160, 194, 203, 211, 286, 414, 417, 452, 464, 603, 631], "ζ = 1/4": [125, 126, 128, 185, 191, 232, 239, 259, 289, 361, 374, 454, 470, 598, 616], "ζ = 3/8*": [157, 159, 160, 191, 224, 242, 263, 280, 286, 432, 457, 479, 498, 598, 607], "ζ = 1/2": [165, 176, 178, 183, 235, 235, 270, 275, 278, 473, 480, 501, 504, 599, 604]}, "(0, 0, ζ)": {"ζ = 0": [0, 0, 0, 143, 143, 172, 172, 205, 287, 442, 442, 454, 454, 607, 640], "ζ = 1/4*": [24, 24, 53, 139, 139, 175, 175, 205, 281, 439, 439, 456, 456, 606, 639], "ζ = 1/2": [46, 46, 103, 129, 129, 179, 179, 204, 265, 433, 433, 460, 460, 604, 637], "ζ = 3/4*": [66, 66, 116, 116, 145, 182, 182, 204, 245, 429, 429, 462, 462, 601, 635], "ζ = 1": [76, 76, 108, 108, 166, 184, 184, 202, 233, 427, 427, 462, 462, 600, 634]}}, "density_of_states": {"bin_width_cm-1": 40, "percent_of_modes": [0, 1, 4, 12, 16, 12, 7, 8, 3, 7, 7, 8, 2, 0, 6, 8]}, "mean_frequency_cm-1": 312, "mean_frequency_by_element_cm-1": {"Mn": 213, "N": 459}, "debye_temperature_of_the_mean_frequency_K": 598, "widest_gap_cm-1": 87, "branch_groups": [{"branches": 13, "range_cm-1": [0, 506], "kinetic_energy_percent": {"Mn": 68, "N": 32}}, {"branches": 2, "range_cm-1": [593, 640], "kinetic_energy_percent": {"N": 91}}], "zero_point_energy_meV_per_atom": 58.0, "vibrational_free_energy_meV_per_atom": {"50 K": 58, "100 K": 57, "200 K": 47, "298 K": 30, "600 K": -62, "1000 K": -240}, "vibrational_entropy_J_per_K_mol_atoms": {"50 K": 0.8, "100 K": 4.5, "200 K": 13.3, "298 K": 20.8, "600 K": 36.3, "1000 K": 48.6}, "isochoric_heat_capacity_J_per_K_mol_atoms": {"50 K": 2.5, "100 K": 8.7, "200 K": 16.7, "298 K": 20.3, "600 K": 23.6, "1000 K": 24.4}, "isochoric_specific_heat_at_298_K_J_per_g_K": 0.526, "mean_on_site_force_constant_N_per_m": {"Mn": 174, "N": 186}, "rms_displacement_along_one_axis_at_298_K_Å": {"Mn": 0.07, "N": 0.07}, "rms_displacement_along_one_axis_at_0_K_Å": {"Mn": 0.041, "N": 0.054}, "rms_displacement_by_axis_at_298_K_Å": {"Mn": {"c": 0.066, "perpendicular to c": 0.071}, "N": {"c": 0.064, "perpendicular to c": 0.073}}}, "measured": ["Measured: heat capacity 28.87 cal/(mol K), or 24.16 J/(K·mol of atoms) (η, 298 K, calorimetry).", "Measured: heat capacity 28.87 cal/(mol K) (η, 298 K, calorimetry)."], "ground_state": {"method": "r²SCAN", "program": "dft", "energy_above_hull_meV_per_atom": 0, "magnetic_order": "antiferromagnetic"}, "notes_on_the_results": {"notes": ["The zone's boundary is listed only where a wave doubles the cell. The softest mode there has 80% of its kinetic energy on Mn and 20% on N, and moves the atoms mostly perpendicular to c.", "The forces are those of its calculated antiferromagnetic order at 0 K."]}, "run_times": {"this_property": ["r²SCAN single point (10 atoms, 800 k-points, spin-polarised): 21 s on 4 vCPUs (AMD EPYC).", "r²SCAN single point, 57 runs (spin-polarised): from 20 s (10 atoms, 800 k-points) to 3.5 min (40 atoms, 200 k-points) on 16 vCPUs (AMD EPYC), summing to 1.8 h.", "phonopy, phonon spectrum and thermal properties from given force constants (5 atoms): 4 s on 4 vCPUs (AMD EPYC).", "phonopy, phonon density of states from given force constants (5 atoms): 4 s on 4 vCPUs (AMD EPYC).", "phonopy, phonon dispersion from given force constants (5 atoms): 3 s on 4 vCPUs (AMD EPYC).", "Together these used 29 vCPU-hours."]}}